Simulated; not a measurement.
{"formula": "Na2Tl2B10O17", "space_group": "C2/c", "property": "refractive index and optical absorption", "method": {"name": "r²SCAN by independent particles, moved to HSE06's gap, without excitons, local fields, phonons or spin–orbit coupling", "program": "dft", "known_error": "In our tests on 54 crystals with direct gaps over 1.2 eV, it missed the refractive index measured below the gap by 3% on average, while Abbe numbers were about a quarter too high, and absorption near the edge was often only half the measured."}, "notes": ["If p, d or f levels of Tl form a band edge, spin–orbit coupling mixes them, which can brighten a weak or forbidden transition, though not one that parity forbids.", "The onsets share the error of HSE06's gap. In our tests on 56 compounds of Tl, Pb or Bi, HSE06 without spin–orbit coupling missed the measured gap by 0.5 eV on average, and was usually too wide.", "Coordinates of k are in the reciprocal axes of the conventional cell.", "The remaining notes are on the crystal's structure and ground state.", "The gap in r²SCAN is typically 20 to 30% too narrow, by our tests.", "With spin–orbit coupling a gap in r²SCAN is usually too narrow, so it needn't be nearer the real one than the gap without."], "caution": "Some of these results are doubtful; see the notes after them.", "values": {"refractive_index_at_long_wavelengths": 1.64, "electronic_permittivity": 2.69, "refractive_index_at_589_nm": 1.66, "refractive_index_at_589_nm_by_polarisation": {"at 36° from a": 1.62, "along b": 1.67, "at 21° from c": 1.68}, "birefringence_at_long_wavelengths": 0.06, "birefringence_at_589_nm": 0.061, "abbe_number": 48, "onset_of_direct_absorption_at_1_per_μm_eV": 5.9, "onset_above_band_gap_eV": 0.18, "onset_of_direct_absorption_at_10_per_μm_eV": 6.18, "direct_absorption_at_589_nm_per_μm": 0, "efficiency_of_an_ideal_solar_cell_0.5_μm_thick_by_direct_absorption_percent": 0.0}, "structure": {"cell": {"a": 21.852, "b": 6.469, "c": 10.936, "beta": 105.78}, "sites": [["Na", "8f", 0.2335, 0.0451, 0.1851], ["Tl", "8f", 0.0711, 0.1885, 0.0779], ["B", "8f", 0.0553, 0.3146, 0.7365], ["B", "8f", 0.1443, 0.3308, 0.6389], ["B", "8f", 0.1547, 0.1322, 0.8449], ["B", "8f", 0.1648, 0.2313, 0.4315], ["B", "8f", 0.1832, 0.4175, 0.0044], ["O", "4e", 0, 0.5991, 0.25], ["O", "8f", 0.0795, 0.3866, 0.6427], ["O", "8f", 0.0851, 0.1656, 0.8198], ["O", "8f", 0.1404, 0.1891, 0.5302], ["O", "8f", 0.1688, 0.0906, 0.3421], ["O", "8f", 0.1753, 0.4709, 0.1197], ["O", "8f", 0.1808, 0.2314, 0.7526], ["O", "8f", 0.1834, 0.213, 0.9758], ["O", "8f", 0.1872, 0.43, 0.4177]], "relaxed_in": "r²SCAN", "starting_structure": "a measured one from the Crystallography Open Database"}, "ground_state": {"method": "r²SCAN", "program": "dft", "energy_above_hull_meV_per_atom": 0, "magnetic_order": "none"}, "notes_on_the_results": {"notes": ["Every transition is moved up by 1.07 eV, which makes the least direct gap 5.76 eV, as in HSE06. The band gap in HSE06 is 5.72 eV, and without phonons nothing is absorbed between the two.", "The transition across r²SCAN's least direct gap, at the zone-boundary point k = (1, 0, 0), is weak: its Kane energy 2|p|²/m is 0.02 eV, as a mean over polarisations. The first transition at that point whose mean Kane energy is 1 eV or more lies 0.40 eV higher.", "The polarisations' onsets lie close together: their spread, from where one reaches 1 per μm to where all do, is 0.05 eV.", "Up to 13 eV, the mean ε₂, smoothed by 0.1 eV, has peaks of 2.0 at 8.1 eV, 2.0 at 8.7 eV and 2.3 at 9.6 eV.", "Spin–orbit coupling, which is left out, narrows the least direct gap by 0.26 eV, and may move the onsets by as much.", "The remaining notes are on the crystal's structure and ground state.", "The ground state's band edges weren't searched for again with spin–orbit coupling, so its gap with that may be too wide."]}, "run_times": {"this_property": ["HSE06 single point with band energies (62 atoms, 9 k-points, bands at 6 k-points): 50 s on 16 vCPUs (AMD EPYC).", "r²SCAN single point with independent-particle optics (62 atoms, 30 k-points, 343 bands, k·p interpolation between the k-points): 56 s on 16 vCPUs (AMD EPYC).", "r²SCAN single point with independent-particle optics (62 atoms, 30 k-points, 1 k-point for the optics, 109 empty bands): 34 s on 16 vCPUs (AMD EPYC).", "Together these used 37 vCPU-minutes."]}}